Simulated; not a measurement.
{"formula": "Ca4Bi6O13", "space_group": "Amm2", "property": "relaxed structure and formation energy", "method": {"name": "r²SCAN", "program": "dft", "known_error": "On oxides and halides in our tests, it missed measured formation enthalpies by 0.07 eV per atom and volumes by 1% on average. Its competing phases and elements may have used any of our builds. Put on one zero, their energies agreed within 0.13 meV per atom in nine of ten, but about one magnetic run in fifty ended in another state."}, "notes": ["The values with spin–orbit coupling rest on a further run, with no atom moved. All the others leave it out. In our tests on four compounds of Pb, formation energies lay 0.12 eV per atom below measured enthalpies on average without the coupling, and 0.03 below with it.", "The hull is built from a list of measured and predicted phases of these elements, in the same method. Most of those were relaxed by a learned potential and then loosely by DFT, which in a few left the potential's cell as it was.", "Without spin–orbit coupling, which lowers free atoms of Tl, Pb, Bi and Po, the cohesive energy is too high.", "A label such as Bi1 counts that element's sites, in the structure's order.", "The formation energy is relative to fcc Ca, rhombohedral Bi and O₂ molecules.", "With spin–orbit coupling a gap in r²SCAN is usually too narrow, so it needn't be nearer the real one than the gap without."], "caution": "Some of these results are doubtful; see the notes after them.", "structure": {"cell": {"a": 7.229, "b": 17.473, "c": 5.935}, "sites": [["Ca", "8f", 0.2469, 0.2147, 0], ["Bi", "4c", 0.2723, 0, 0.0707], ["Bi", "4d", 0, 0.1118, 0.5495], ["Bi", "4e", 0.5, 0.1136, 0.558], ["O", "2a", 0, 0, 0.168], ["O", "4d", 0, 0.217, 0.7156], ["O", "4e", 0.5, 0.2203, 0.706], ["O", "8f", 0.2432, 0.1536, 0.3559], ["O", "8f", 0.267, 0.0895, 0.8401]], "relaxed_in": "r²SCAN", "before_relaxation": {"source": "a calculated one from the Materials Project", "space_group": "Cm", "cell": {"a": 12.018, "b": 14.577, "c": 9.305, "beta": 108.83}, "sites": [["Ca", "4b", 0.0004, 0.1232, 0.0002], ["Ca", "4b", 0, 0.3761, 0], ["Ca", "4b", 0.2148, 0.1236, 0.8595], ["Ca", "4b", 0.2153, 0.3766, 0.8593], ["Bi", "2a", 0.2767, 0, 0.2069], ["Bi", "2a", 0.3862, 0, 0.6518], ["Bi", "2a", 0.775, 0, 0.2079], ["Bi", "2a", 0.8883, 0, 0.6526], ["Bi", "4b", 0.0711, 0.3642, 0.4289], ["Bi", "4b", 0.0717, 0.1358, 0.4307], ["Bi", "4b", 0.2714, 0.2499, 0.203], ["Bi", "4b", 0.3847, 0.2502, 0.6564], ["O", "2a", 0.0188, 0, 0.446], ["O", "2a", 0.1413, 0, 0.9922], ["O", "2a", 0.359, 0, 0.8657], ["O", "2a", 0.5108, 0, 0.4135], ["O", "2a", 0.6406, 0, 0.9938], ["O", "2a", 0.8598, 0, 0.8672], ["O", "4b", 0.0068, 0.1233, 0.7342], ["O", "4b", 0.0065, 0.3778, 0.7314], ["O", "4b", 0.1432, 0.131, 0.251], ["O", "4b", 0.1432, 0.2503, 0.9873], ["O", "4b", 0.1435, 0.3664, 0.2499], ["O", "4b", 0.2326, 0.369, 0.6084], ["O", "4b", 0.2336, 0.1334, 0.6096], ["O", "4b", 0.3544, 0.1231, 0.1249], ["O", "4b", 0.3554, 0.3778, 0.1282], ["O", "4b", 0.3645, 0.2502, 0.8722]]}}, "values": {"formation_energy_eV_per_atom": -1.988, "energy_above_hull_meV_per_atom": 4, "cohesive_energy_eV_per_atom": 4.55, "band_gap_eV": 2.27, "density_g_per_cm3": 7.19, "volume_Å3_per_atom": 16.3, "magnetic_order": "none", "formation_energy_with_spin_orbit_eV_per_atom": -1.885, "band_gap_with_spin_orbit_eV": 2.15, "dimensions_of_bonding": 3, "is_polar": true, "nearest_neighbours_Å": {"Bi–O": 2.05, "Ca–O": 2.37}, "neighbours": {"Ca": "7 O at 2.37 to 2.53 Å", "Bi1": "3 O (1 at 2.05 and 2 at 2.08 Å) and 1 Bi at 3.29 Å [BiO₃, with angles of 98 and 100°]", "Bi2": "6 O (3 at 2.09 to 2.22, 2 at 2.62 and 1 at 2.99 Å)", "Bi3": "5 O (1 at 2.06, 2 at 2.32 and 2 at 2.41 Å)", "O1": "4 Bi (2 at 2.05 and 2 at 2.99 Å, the nearest two 147° apart)", "O2 and O3": "1 Bi at 2.06 to 2.09 Å and 4 Ca at 2.46 to 2.53 Å", "O4": "2 Bi at 2.22 and 2.32 Å and 2 Ca at 2.37 and 2.46 Å", "O5": "3 Bi (1 at 2.08, 1 at 2.41 and 1 at 2.62 Å) and 1 Ca at 2.39 Å"}, "shortest_distances_of_other_pairs_Å": {"Ca–Ca": 3.21, "Ca–Bi": 3.53}, "lowest_mixture_of_other_formulas": [{"formula": "CaBi2O4", "space_group": "C2/c", "share_of_atoms": 0.913, "formation_energy_eV_per_atom": -1.875, "structure_is_from": "the Materials Project"}, {"formula": "CaO", "space_group": "Fm-3m", "share_of_atoms": 0.087, "formation_energy_eV_per_atom": -3.219, "structure_is_from": "the Materials Project"}], "energy_above_that_mixture_meV_per_atom": 4}, "measured": ["Measured: band gap 2.82 eV (powder, diffuse reflectance)."], "notes_on_the_results": {"notes": ["DFT reaches this structure both by itself and after a learned potential has taken the relaxation's first steps. No distortion of lower symmetry was looked for, except any that an order of spins or orbitals brings, so the crystal may be unstable against one.", "The crystal's relaxation began in space group Cm with 46 atoms in the primitive cell, and ended within 0.03 Å of the higher symmetry of space group Amm2.", "Through its 7 O, Ca shares faces with 2 Ca, edges with 2 Ca and 4 Bi, and corners with 4 Ca and 3 Bi. Through its 3 O, Bi1 shares corners with 2 Ca and 7 Bi (Bi–O–Bi 102 to 147°). Through its 6 O, Bi2 shares edges with 4 Ca and 2 Bi, and corners with 2 Ca and 5 Bi (Bi–O–Bi 82 to 124°). Through its 5 O, Bi3 shares edges with 4 Ca and 2 Bi, and corners with 2 Ca and 2 Bi (Bi–O–Bi 125°).", "No other structure of this formula was found to lie lower.", "No moments survive from a start with parallel spins.", "Whether the band gap is direct is left open, since the calculated cell is nearly 2 copies of a smaller one, whose bands it folds together.", "Without spin–orbit coupling, a wide gap in r²SCAN of an oxide of Bi is typically within about 10% of the measured edge of absorption."]}, "run_times": {"relaxation_and_ground_state": ["The learned potential PET-MAD, first guess at the structure, which DFT may not use (46 atoms): 12 s on 4 vCPUs (Intel Xeon).", "r²SCAN single point, 4 runs: from 12 s (23 atoms, 24 k-points) to 3.8 min (46 atoms, 12 k-points, spin-polarised) on 4 vCPUs, summing to 6.0 min.", "r²SCAN single point (23 atoms, 24 k-points, spin-polarised): 3 s on one H100 GPU.", "r²SCAN relaxation (46 atoms, 12 k-points, 8 steps): 41 s on 16 vCPUs (Intel Xeon).", "r²SCAN relaxation (46 atoms, 12 k-points, 6 steps): 3.4 min on 4 vCPUs (AMD EPYC 7R43).", "r²SCAN relaxation, 2 runs (2 steps): 3 s (23 atoms, 24 k-points) and 5 s (46 atoms, 60 k-points) on one H100 GPU.", "r²SCAN single point with band energies, 2 runs (23 atoms, 24 k-points): 14 s (bands at 9 k-points) and 86 s (bands at 49 k-points) on 4 vCPUs.", "r²SCAN+SOC single point with band energies (23 atoms, 24 k-points, bands at 11 k-points): 4 s on one H100 GPU.", "r²SCAN+SOC single point with band energies (23 atoms, 24 k-points, with a search for the band edges over many further k-points): 52 s on 16 vCPUs (Intel Xeon).", "Together these used 70 vCPU-minutes and 16 s of an H100."]}}